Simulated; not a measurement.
{"formula": "Li2CoSnO4", "space_group": "P2/m", "property": "relaxed structure and formation energy", "method": {"name": "r²SCAN+U (U = 2.3 eV on Co)", "program": "dft", "known_error": "On oxides and halides with a U in our tests, it missed measured formation enthalpies by 0.03 eV per atom and volumes by 1% on average. Its competing phases and elements may have used any of our builds. Put on one zero, their energies agreed within 0.13 meV per atom in nine of ten, but about one magnetic run in fifty ended in another state."}, "notes": ["A learned potential took the relaxation's first steps, and DFT finished it. No distortion of lower symmetry was looked for, except any that an order of spins or orbitals brings, so the crystal may be unstable against one.", "The values with spin–orbit coupling rest on a further run, with no atom moved and the spins started along c. All the others leave it out.", "The hull is built from a list of measured and predicted phases of these elements, in the same method. Most of those were relaxed by a learned potential and then loosely by DFT, which in a few left the potential's cell as it was.", "The energies of the metals with a U, and of O₂, F₂ and Cl₂, each have a shift that is fitted to measured formation enthalpies.", "A label such as Li1 counts that element's sites, in the structure's order.", "The formation energy is relative to bcc Li, Co's fitted energy, grey Sn and O₂'s fitted energy.", "The relaxed crystal is itself among the listed phases, one from the Materials Project.", "Its gap is called direct or indirect in the zone of the magnetic cell, which is twice as large as the crystal's primitive cell and folds its bands.", "In our tests on oxides, the gap in r²SCAN with a U missed measured ones by 0.5 eV on average, and was about as often too wide as too narrow.", "r²SCAN+U can choose the wrong magnetic order, or give one to a crystal that really has none."], "caution": "Some of these results are doubtful; see the notes after them.", "values": {"formation_energy_eV_per_atom": -1.893, "energy_above_hull_meV_per_atom": 17, "band_gap_eV": 2.49, "gap_is_direct": true, "least_direct_gap_eV": 2.49, "density_g_per_cm3": 5.34, "volume_Å3_per_atom": 9.93, "magnetic_order": "antiferromagnetic", "kind_of_order_is_decided_in_this_method": true, "net_moment_μB_per_formula_unit": 0.0, "formation_energy_with_spin_orbit_eV_per_atom": -1.89, "band_gap_with_spin_orbit_eV": 2.49, "dimensions_of_bonding": 3, "is_polar": false, "nearest_neighbours_Å": {"Sn–O": 2.04, "Co–O": 2.11, "Li–O": 2.13}, "neighbours": {"Li1": "6 O (4 at 2.20 and 2 at 2.27 Å) [LiO₆ octahedron]", "Li2": "6 O (2 at 2.13 and 4 at 2.20 Å) [LiO₆ octahedron, angles 87 to 93°]", "Co": "6 O (4 at 2.11 and 2 at 2.18 Å) [CoO₆ octahedron, angles 85 to 95°]", "Sn": "6 O (2 at 2.04 and 4 at 2.10 Å) [SnO₆ octahedron, angles 86 to 94°]", "O1": "1 Sn at 2.04 Å, 2 Co at 2.11 Å and 3 Li (2 at 2.20 and 1 at 2.27 Å)", "O2": "2 Sn at 2.10 Å, 3 Li (1 at 2.13 and 2 at 2.20 Å) and 1 Co at 2.18 Å"}, "shortest_distances_of_other_pairs_Å": {"Li–Co": 3.01, "Li–Sn": 3.01, "Li–Li": 3.06, "Co–Co": 3.06, "Sn–Sn": 3.06, "Co–Sn": 3.07}, "lowest_mixture_of_other_formulas": [{"formula": "Li2SnO3", "space_group": "C2/c", "share_of_atoms": 0.75, "formation_energy_eV_per_atom": -2.135}, {"formula": "CoO", "space_group": "P6_3mc", "share_of_atoms": 0.25, "formation_energy_eV_per_atom": -1.233, "structure_is_from": "the Materials Project"}], "energy_above_that_mixture_meV_per_atom": 17}, "structure": {"cell": {"a": 5.194, "b": 3.061, "c": 5.315, "beta": 110.03}, "sites": [["Li", "1a", 0, 0, 0], ["Li", "1f", 0, 0.5, 0.5], ["Co", "1e", 0.5, 0.5, 0], ["Sn", "1g", 0.5, 0, 0.5], ["O", "2m", 0.2747, 0, 0.7474], ["O", "2n", 0.2586, 0.5, 0.2649]], "relaxed_in": "r²SCAN+U (U = 2.3 eV on Co)", "before_relaxation": {"source": "a calculated one from the Materials Project", "space_group": "P2/m", "cell": {"a": 5.268, "b": 3.095, "c": 5.366, "beta": 109.81}, "sites": [["Li", "1a", 0, 0, 0], ["Li", "1f", 0, 0.5, 0.5], ["Co", "1e", 0.5, 0.5, 0], ["Sn", "1g", 0.5, 0, 0.5], ["O", "2m", 0.2758, 0, 0.75], ["O", "2n", 0.2573, 0.5, 0.2641]]}}, "notes_on_the_results": {"notes": ["Through its 6 O, Li1 shares edges with 6 Li, 4 Co and 2 Sn, and corners with 6 Sn. Through its 6 O, Li2 shares edges with 6 Li, 2 Co and 4 Sn, and corners with 6 Co. Through its 6 O, Co shares edges with 6 Li, 2 Co and 4 Sn, and corners with 6 Li. Through its 6 O, Sn shares edges with 6 Li, 4 Co and 2 Sn, and corners with 6 Li.", "The CoO in the mixture lies 4 meV per atom below its usual form, which is in space group Fm-3m (COD 1533087).", "Another structure of this formula, one from the Materials Project in space group I-4m2, lies 4 meV per atom below the crystal, which counts as a tie, and has nearly the same volume.", "Occupations of the d shells' natural orbitals, out of 1 for each spin, with U = 2.3 eV on Co: Co, majority 1.00 × 5 and minority 0.99 × 2, 0.15, 0.11, 0.04.", "The electrons with a U may settle in several states, and this is the lowest that a search found in this cell."]}, "run_times": {"relaxation_and_ground_state": ["r²SCAN+U single point, 6 runs (spin-polarised): from 5 s (8 atoms, 120 k-points) to 14 s (8 atoms, 432 k-points) on 4 vCPUs (Intel Xeon 6975P-C), summing to 53 s.", "r²SCAN+U search for the lowest filling of the orbitals, 2 runs (spin-polarised, light settings): 8 s (16 atoms, 18 k-points) and 12 s (8 atoms, 45 k-points) on 4 vCPUs (Intel Xeon 6975P-C).", "r²SCAN+U relaxation (8 atoms, 120 k-points, spin-polarised, 6 steps): 34 s on 4 vCPUs (Intel Xeon Platinum 8375C).", "r²SCAN+U single point, 14 runs (light settings): from 7 s (8 atoms, 120 k-points) to 19 s (16 atoms, 64 k-points, spin-polarised) on 4 vCPUs (Intel Xeon), summing to 3.4 min.", "r²SCAN+U single point, 2 runs (spin-polarised): 9 s (32 atoms, 30 k-points, light settings) and 21 s (16 atoms, 216 k-points) on 16 vCPUs (Intel Xeon).", "r²SCAN+U single point with band energies (16 atoms, 216 k-points, bands at 131 k-points, spin-polarised): 17 s on 16 vCPUs (AMD EPYC).", "r²SCAN+U single point with band energies, 2 runs (16 atoms, spin-polarised): 7 s (40 k-points, bands at 11 k-points) and 18 s (216 k-points, bands at 5 k-points) on 4 vCPUs (AMD EPYC 9R45).", "r²SCAN+U+SOC single point with band energies (16 atoms, 40 k-points, bands at 11 k-points): 50 s on 16 vCPUs (AMD EPYC).", "Together these used 48 vCPU-minutes."]}}